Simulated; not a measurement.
{"formula": "Rb3MnO3", "space_group": "P2_1/c", "property": "band gap and magnetic moments under pressure", "method": {"name": "r²SCAN+U (U = 1.7 eV on Mn), from cells of slightly less and more volume with the shape and atoms relaxed, at 0 K", "program": "dft", "known_error": "In our tests of r²SCAN on nine mostly stiff crystals without moments, the gap's dE/d ln V was on average 1.0 eV from the measured one and its dE/dP 7 meV per GPa, though a soft crystal's error per GPa can be many times that, and those tests say nothing of a magnet's slopes."}, "notes": ["The remaining notes are on the crystal's structure and ground state.", "In our tests on oxides, the gap in r²SCAN with a U missed measured ones by 0.5 eV on average, and was about as often too wide as too narrow.", "r²SCAN+U can choose the wrong magnetic order, or give one to a crystal that really has none."], "values": {"gap_slope_with_pressure_meV_per_GPa": 83.5, "gap_slope_with_log_volume_eV": -3.19, "least_direct_gap_slope_with_log_volume_eV": -3.19, "log_moment_slope_with_log_volume": 0.11, "hydrostatic_bulk_modulus_GPa": 38.2}, "structure": {"cell": {"a": 6.911, "b": 11.839, "c": 7.042, "beta": 98.7}, "sites": [["Rb", "4e", 0.0083, 0.2251, 0.0717], ["Rb", "4e", 0.3432, 0.512, 0.6436], ["Rb", "4e", 0.469, 0.2094, 0.4967], ["Mn", "4e", 0.156, 0.5035, 0.1552], ["O", "4e", 0.1031, 0.0713, 0.4062], ["O", "4e", 0.2693, 0.1164, 0.802], ["O", "4e", 0.2998, 0.6246, 0.2711]], "relaxed_in": "r²SCAN+U (U = 1.7 eV on Mn)", "starting_structure": "a calculated one from the Materials Project"}, "ground_state": {"method": "r²SCAN+U", "program": "dft", "energy_above_hull_meV_per_atom": 0, "band_gap_eV": 2.07, "magnetic_order": "antiferromagnetic"}, "notes_on_the_results": {"notes": ["With 2% less and more volume (steps of 0.02 in ln V), and the shape and atoms relaxed, in the same magnetic order, the pressure changes by +0.81 and −0.72 GPa, which is a bulk modulus of 38.2 GPa. Each 1% of volume changes a by 0.32%, b by 0.38% and c by 0.32%, and the angles too.", "The r²SCAN+U gap changes by +63 meV when squeezed and by −65 meV when stretched, so dE/d ln V is −3.19 eV and dE/dP is 83.5 meV per GPa.", "The gap stays direct, so the least direct gap has nearly the same slope.", "The integral of the spin density's size, which is 0.60 μB per atom, changes by −0.22% when squeezed and by +0.21% when stretched, so d ln m/d ln V is 0.11."]}, "run_times": {"this_property": ["r²SCAN+U relaxation in a fixed cell, 9 runs (28 atoms, 72 k-points, spin-polarised): from 70 s (4 steps) to 3.0 min (5 steps) on 16 vCPUs (AMD EPYC), summing to 18 min.", "r²SCAN+U single point with band energies, 3 runs (28 atoms, 72 k-points, bands at 28 k-points, spin-polarised): 40 to 64 s each on 16 vCPUs (AMD EPYC), summing to 2.8 min.", "Together these used 5.5 vCPU-hours."]}}